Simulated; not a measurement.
{"formula": "LuB2", "space_group": "P6/mmm", "property": "optical response and colour of a metal", "method": {"name": "r²SCAN", "program": "dft", "known_error": "In our tests on 21 metals, its reflectance near 633 nm missed the measured one by 4 percentage points in the median, but by 19 to 28 in copper, TiN and AuAl₂, and in an earlier test by 38 in VN."}, "notes": ["The spectrum is that of independent particles, without local fields or spin–orbit coupling. The free electrons' damping isn't calculated, but taken as 0.1 eV. The transitions between bands are smeared by 0.1 eV, and their lifetimes, which would smooth peaks and dips, are left out.", "A reflectance is a flat surface's at normal incidence, and the colour is that of its mirror reflection in daylight. They and ε are means over polarisations. The film is free-standing and has that mean ε, and the sunlight is AM1.5G. The sphere is far smaller than the wavelength, and a value for a range is a mean over photon energy. The dip is the lowest clear local minimum from 390 to 750 nm, and its place is only rough.", "The lowest plasmon is taken as the first energy at which ε₁ rises through zero with an ε₂ under 2, or under 5 if that zero is sharp. The strongest peak of energy loss can lie far higher. Over 8 eV ε₁ often grazes zero, so the plasmon can be many eV wide, and another zero could have counted. Its energy hasn't been tested against measurement."], "structure": {"cell": {"a": 3.23, "c": 3.691}, "sites": [["Lu", "1a", 0, 0, 0], ["B", "2d", "1/3", "2/3", 0.5]], "relaxed_in": "r²SCAN", "starting_structure": "a measured one from the Crystallography Open Database"}, "values": {"unscreened_plasma_energy_of_free_electrons_eV": 5.84, "least_unscreened_plasma_energy_over_polarisations_eV": 5.68, "polarisation_of_plasmon_and_onset": "none, as they are those of the mean ε", "lowest_plasmon_eV": 19.54, "interband_onset_eV": 1.27, "reflectance_percent": {"450 nm": 30, "550 nm": 35, "633 nm": 35, "650 nm": 34}, "permittivity_at_633_nm": {"ε1": 4.0, "ε2": 8.0}, "dip_in_reflectance": {"wavelength_nm": 440, "reflectance_percent": 30}, "interband_ε2": {"0.5 eV": 0.0, "0.75 eV": 0.0, "1 eV": 0.08, "1.25 eV": 0.85, "1.5 eV": 4.1, "2 eV": 7.8, "3 eV": 7.4, "5 eV": 6.6}, "colour_CIELAB": {"L*": 66, "a*": -2, "b*": 6, "C*": 6}, "sunlight_absorbed_by_an_opaque_piece_percent": 49, "daylight_through_a_10_nm_film_percent": 46, "width_of_hyperbolic_range_eV": 0.0, "absorption_of_a_small_sphere_in_water_um2_per_um3": {"400 to 700 nm": 17, "700 to 1350 nm": 15}, "mean_interband_ε2_from_800_to_2500_nm": 0.83}, "ground_state": {"method": "r²SCAN", "program": "dft", "energy_above_hull_meV_per_atom": 0, "magnetic_order": "none"}, "notes_on_the_results": {"notes": ["The free electrons' plasma energy is 5.84 eV (5.9 across c and 5.7 along c). The mean ε₁ first rises through zero at 1.45 eV, but with an ε₂ of 4.2 that is too damped to count as a plasmon. With such a loss a zero counts only if its width is under a fifth of its energy, and this one's width is 0.33 eV. The lowest zero that is sharp, or has little loss, is the plasmon at 19.54 eV. By axis, the lowest plasmons are: none under 8 eV (a zero at 1.41 eV is too damped) across c and 1.53 eV along c.", "Up to 8 eV, the mean ε₂ of the transitions between bands has local peaks of 8.3 at 2.2 eV, 10 at 3.6 eV and 8.4 at 5.4 eV. It first reaches 1 at 1.27 eV. A clear window, in which it stays under 1 just above the plasmon, is looked for only where the plasmon lies under 5 eV.", "At 633 nm, by axis, ε is 2.0 + 9.6i across c and 8.1 + 4.9i along c. Depending on the polarisation, it reflects 38% across c and 28% along c, a contrast of 10 points.", "Between 0.5 and 5 eV, a small sphere of it in water absorbs with its most prominent peak at 1.40 eV, where its cross-section for each volume is 56 μm² per μm³ and ε is −3.4 + 1.2i for the polarisation that absorbs most. The sphere's plasmon needs ε₁ near −3.5 and a small ε₂.", "From 3.76 eV to 4.47 eV, ε₁ is negative for one polarisation and positive for another, and that is the widest of several such stretches. But to count as hyperbolic it has to be larger in size than ε₂ in both, and no such range is 0.05 eV wide. Within that stretch it comes nearest at 4.00 eV, where ε is 4.3 + 6.1i across c and −3.8 + 11i along c."]}, "run_times": {"this_property": ["r²SCAN single point with independent-particle optics (3 atoms, 2,352 k-points, 17 empty bands): 1.8 min on 4 vCPUs (AMD EPYC)."]}}